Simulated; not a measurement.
{"film": "amorphous GeS₂", "gas": "CH₃OH", "bond": "S–S", "reaction": "S–S + CH₃OH → S–OCH₃ + H–S", "method": "Plane-wave PAW DFT in VASP 6.6.1, at Γ, in fixed periodic cells with one molecule and no spin. The learned potential PET-MAD, with D3(BJ), proposed paths from each bond's roomiest sides, chose the bonds that DFT repeats, and chose the optimiser's steps. r²SCAN+rVV10 converged every minimum and saddle on its own forces at 400 eV, and relaxed down both sides of each saddle. Vibrations, and the energies that an outcome or a doubt quotes, are also at those settings. The other energies are single points at those structures, at 600 eV and with harder PAW datasets for most non-metals, in r²SCAN+rVV10, r²SCAN, rev-vdW-DF2 and PBE0-D3(BJ), of which the last three may prefer other structures. The top and the products were also tried as a triplet and with opposed spins, in r²SCAN+rVV10.", "cells": "The film is modelled by 6 periodic cells, with no surface, which were chosen from 10 for a low energy and a wide gap. First a learned NEP potential quenched them from the melt at a median of about 0.5 K/ps under 0.3 GPa, and the learned PET-MAD-S 1.6 annealed those. r²SCAN, in an earlier build of our DFT code, then aged each by keeping whichever of over 100 local disturbances lowered it, and r²SCAN+rVV10 relaxed it to zero stress. This record uses 5 of them, with their atoms relaxed again in VASP.", "atoms_in_a_cell": {"Ge": 34, "S": 68}, "check_against_measurements": "These reactions missed our check against the literature, which is thin, and covers only H₂O and H₂ at Si–O, Ge–O, Si–Si and Si–N. With zero-point energies, r²SCAN+rVV10's lowest energies of reaction were 0.5 to 1.6 eV under four measured enthalpies, in silica, a sodium silicate and amorphous silicon, with one sign right. That mean error of 1.1 eV, or 530% of their size, misses both our first mark of 35% and the looser 0.3 eV that replaced it. Looking afterwards, we found each measured value between our lowest and typical ones, so these quickly made cells' most strained bonds are probably weaker than those that such measurements see. Only two of three measured orders were right, as H₂ came out harder to free from silicon than from its nitride. Two barriers met their mark of 25% on average, which says little: H₂'s release from silicon was 36% too high, and SiO₂'s typical barrier for H₂O matched a value that a model only extrapolates from the growth of cracks.", "known_errors": "In 14 such reactions of small molecules, all four functionals put the top too low against CCSD(T), by 0.16 to 0.23 eV on average (12 to 18%). So their agreement doesn't bound the error, and a rate may be 10³ to 10⁴ times too high at 25 °C, though tunnelling would raise the true one. Their energies of reaction were 0.03 to 0.05 eV off (4 to 8%). At 26 bonds in films, none of them a sulphide or selenide, our second DFT code agreed in r²SCAN+rVV10 to about 0.01 eV (1 to 2%). So did a 2×2×2 mesh, but for In₂O₃ and silicon's Si–Si, where it was 0.05 to 0.08 eV higher (3 to 13%). The search can miss the molecule's lowest pose near a bond, which leaves a barrier too low. The rest is by the learned potential. In a cell twice as wide, tops moved by 0.05 eV on average (3%) and products by 0.08 eV (13%), mostly down. The choice of random bonds leaves a typical value unsure by about 0.2 eV (11% of a top, and 27% of an energy of reaction), and a lowest value depends on these cells' few most strained bonds. In eight cases of silicon's compounds with no metal, a search with twice the effort moved no lowest or median top or energy of reaction by over 0.07 eV (7% of their mean size).", "definitions": "The molecule H–Y splits across one of the film's bonds M–X, to give M–Y and X–H. Here M is S, X is S, and Y is the molecule's O. Energies over the free gas include the strain of making room in a cell of fixed volume, which a surface would spare, and which can outweigh the bonds' own energies in a dense film or for a large molecule. The molecule reacts alone, inside the film. A second molecule, a surface, a charge or a radical can lower the barrier greatly. Other reactions, as where H goes to an atom that isn't bonded to M, weren't searched, and may be easier or end lower. These products too may lie lower once they have moved further apart. The top is the path's highest saddle, and the barrier counts from the lowest minimum found before it, which is usually the intact molecule near the bond or bound to M. Its way through the film to that minimum isn't included, and may be the slower step. The potential also proposed other forms of the molecule and of the products near the path's two ends, and the ways between those and the path weren't followed. The energy of reaction is that of the products' lowest form found. Where the film relaxed lower once the gas was taken away, energies count from that. Rates are for one bond, by harmonic transition-state theory, with no tunnelling or back reaction. Only the molecule, M, X and X's own H vibrate, none more softly than 60 cm⁻¹. A prefactor goes with the barrier as given, and so holds the zero-point term. The rate at 1 bar is the rate once there times the chance that a molecule is there, in equilibrium with an ideal gas, and free energies have each gas at 1 bar. The film needn't last at these temperatures.", "search": "The cells have 26 such bonds, counting each from both ends. The potential searched 26 at random. At the random ones it found a saddle at 21, products that didn't last at 3 and other bonds reacting too or instead at 2. Those counts aren't DFT's.", "summary_eV": {"the lowest top over the free gas": {"note": "None is given, as at a bond that DFT didn't try or didn't finish the potential puts the path 0.7 eV or more under DFT's lowest."}, "the barrier at the bond with the lowest top": {"note": "None is given, as at a bond that DFT didn't try or didn't finish the potential puts the path 0.7 eV or more under DFT's lowest."}, "the lowest energy of reaction": {"r²SCAN+rVV10": -0.1, "r²SCAN": 0.21, "rev-vdW-DF2": -0.03, "PBE0-D3(BJ)": -0.08}, "a typical top over the free gas": {"r²SCAN+rVV10": 2.5, "r²SCAN": 2.87, "rev-vdW-DF2": 2.26, "PBE0-D3(BJ)": 2.8, "note": "It's over 3 bonds."}, "a typical barrier": {"r²SCAN+rVV10": 2.91, "r²SCAN": 2.91, "rev-vdW-DF2": 2.6, "PBE0-D3(BJ)": 3.17, "note": "It's over 3 bonds."}, "a typical energy of reaction": {"r²SCAN+rVV10": 0.71, "r²SCAN": 1.07, "rev-vdW-DF2": 0.7, "PBE0-D3(BJ)": 0.77, "note": "It's over 3 bonds."}}, "methods_agree_on": {"the sign of the lowest energy of reaction": false, "the sign of a typical energy of reaction": true, "the order of the bonds' tops": false, "the order of their energies of reaction": true}, "bonds": [{"cell": 1, "atoms_M_and_X": [44, 88], "chosen_for": "being typical", "outcome": "The path has one saddle. The products' lowest form is 0.45 eV under the path's own end.", "over_the_free_gas_and_the_bare_film_eV": {"before the top": {"r²SCAN+rVV10": -0.55, "r²SCAN": -0.19, "rev-vdW-DF2": -0.48, "PBE0-D3(BJ)": -0.5}, "top": {"r²SCAN+rVV10": 2.93, "r²SCAN": 3.29, "rev-vdW-DF2": 2.7, "PBE0-D3(BJ)": 3.19}, "products": {"r²SCAN+rVV10": 0.66, "r²SCAN": 1.02, "rev-vdW-DF2": 0.63, "PBE0-D3(BJ)": 0.7}}, "barrier_eV": {"r²SCAN+rVV10": 3.47, "r²SCAN": 3.48, "rev-vdW-DF2": 3.19, "PBE0-D3(BJ)": 3.69}, "r²SCAN+rVV10": {"zero-point_energies_to_add_eV": {"before the top": 0.04, "top": -0.1, "products": -0.03}, "top's_imaginary_wavenumber_with_the_rest_of_the_film_held_per_cm": 222, "bare_film": {"M's_neighbours_Å": "S 2.06, Ge 2.24", "X's_neighbours_Å": "S 2.05, S 2.06", "angles_at_X_from_M_degrees": [107], "distances_Å": {"M–X": 2.06}, "Bader_charges": {"M": -0.35, "X": 0.02}, "gap_at_Γ_eV": {"r²SCAN+rVV10": 1.96, "PBE0-D3(BJ)": 3.29}}, "before the top": {"distances_Å": {"M–X": 2.04, "M–Y": 3.46, "Y–H": 0.97, "X–H": 5.18}, "Bader_charges": {"M": -0.31, "X": 0.03, "Y": -1.18, "H": 0.6}, "Y's_neighbours_Å": "H 0.97, C 1.43", "gap_at_Γ_eV": {"r²SCAN+rVV10": 1.95, "PBE0-D3(BJ)": 3.29}}, "top": {"distances_Å": {"M–X": 2.05, "M–Y": 2.4, "Y–H": 1.93, "X–H": 1.43}, "Bader_charges": {"M": -0.14, "X": 0.16, "Y": -1.07, "H": 0.24}, "gap_at_Γ_eV": {"r²SCAN+rVV10": 1.58, "PBE0-D3(BJ)": 3.05}}, "products": {"distances_Å": {"M–X": 3.67, "M–Y": 1.66, "Y–H": 3.93, "X–H": 1.36}, "Bader_charges": {"M": 0.22, "X": 0.0, "Y": -1.08, "H": 0.04}, "Y's_neighbours_Å": "C 1.44, S 1.66", "gap_at_Γ_eV": {"r²SCAN+rVV10": 1.99, "PBE0-D3(BJ)": 3.33}}, "atoms_about_M_at_the_top_Å": "S(M) 0.00 0.00 0.00; S(X) 0.75 1.53 1.13; Ge -1.90 0.92 -0.71; O(Y) 2.00 -1.07 0.79; H(H) 1.99 0.84 1.06; C 2.39 -1.72 -0.39; H 1.59 -2.40 -0.75; H 2.58 -1.00 -1.19; S 1.42 3.11 -0.07; S 1.67 -1.14 3.14; H 3.30 -2.31 -0.25; S 4.01 0.25 0.94; Ge 3.58 0.03 3.11", "rates": {"25 °C": {"log10_prefactor_per_s": 14.0, "log10_rate_once_there_per_s": -44.7, "log10_rate_at_1_bar_per_s": -44.9, "its_range_over_the_methods": [-50.5, -40.7], "free_energy_of_reaction_eV": 1.12}, "400 °C": {"log10_prefactor_per_s": 12.6, "log10_rate_once_there_per_s": -13.4, "log10_rate_at_1_bar_per_s": -17.5, "its_range_over_the_methods": [-20.2, -15.8], "free_energy_of_reaction_eV": 1.71}, "900 °C": {"log10_prefactor_per_s": 12.2, "log10_rate_once_there_per_s": -2.7, "log10_rate_at_1_bar_per_s": -8.1, "its_range_over_the_methods": [-9.7, -7.2], "free_energy_of_reaction_eV": 2.44}}}}, {"cell": 1, "atoms_M_and_X": [88, 44], "chosen_for": "a low top", "no_result": "r²SCAN+rVV10 gave no result here. Other bonds reacted."}, {"cell": 2, "atoms_M_and_X": [91, 64], "chosen_for": "a low top", "outcome": "The path has 2 saddles. The barrier counts from another minimum of the molecule's, which lies 0.12 eV under the path's start.", "over_the_free_gas_and_the_bare_film_eV": {"before the top": {"r²SCAN+rVV10": -0.66, "r²SCAN": -0.31, "rev-vdW-DF2": -0.61, "PBE0-D3(BJ)": -0.59}, "top": {"r²SCAN+rVV10": 2.25, "r²SCAN": 2.62, "rev-vdW-DF2": 2.2, "PBE0-D3(BJ)": 2.32}, "products": {"r²SCAN+rVV10": 1.12, "r²SCAN": 1.48, "rev-vdW-DF2": 1.08, "PBE0-D3(BJ)": 1.19}}, "barrier_eV": {"r²SCAN+rVV10": 2.91, "r²SCAN": 2.93, "rev-vdW-DF2": 2.81, "PBE0-D3(BJ)": 2.92}, "r²SCAN+rVV10": {"zero-point_energies_to_add_eV": {"before the top": 0.03, "top": -0.06, "products": -0.01}, "top's_imaginary_wavenumber_with_the_rest_of_the_film_held_per_cm": 653, "each_step's_start,_saddle_and_end_over_the_path's_start,_at_the_search's_settings,_eV": [[0.0, 2.77, 2.44], [2.02, 2.13, 1.64]], "bare_film": {"M's_neighbours_Å": "S 2.06, Ge 2.27", "X's_neighbours_Å": "S 2.06, Ge 2.23", "angles_at_X_from_M_degrees": [100], "distances_Å": {"M–X": 2.06}, "Bader_charges": {"M": -0.32, "X": -0.31}, "gap_at_Γ_eV": {"r²SCAN+rVV10": 1.5, "PBE0-D3(BJ)": 2.79}}, "before the top": {"distances_Å": {"M–X": 2.06, "M–Y": 6.63, "Y–H": 0.97, "X–H": 6.79}, "Bader_charges": {"M": -0.32, "X": -0.31, "Y": -1.16, "H": 0.61}, "Y's_neighbours_Å": "H 0.97, C 1.43", "gap_at_Γ_eV": {"r²SCAN+rVV10": 1.51, "PBE0-D3(BJ)": 2.8}}, "top": {"distances_Å": {"M–X": 2.09, "M–Y": 2.78, "Y–H": 1.49, "X–H": 1.49}, "Bader_charges": {"M": -0.3, "X": -0.24, "Y": -1.18, "H": 0.35}, "other_bonds_changed": {"made": {"Ge–O(Y)": 1}}, "gap_at_Γ_eV": {"r²SCAN+rVV10": 1.58, "PBE0-D3(BJ)": 2.88}}, "products": {"distances_Å": {"M–X": 3.15, "M–Y": 1.68, "Y–H": 5.12, "X–H": 1.35}, "Bader_charges": {"M": 0.2, "X": -0.28, "Y": -1.08, "H": -0.01}, "Y's_neighbours_Å": "C 1.45, S 1.68", "other_bonds_changed": {"made": {"Ge–S": 1}}, "gap_at_Γ_eV": {"r²SCAN+rVV10": 1.58, "PBE0-D3(BJ)": 2.86}}, "atoms_about_M_at_the_top_Å": "S(M) 0.00 0.00 0.00; S(X) 1.77 0.41 -1.02; Ge 1.03 -0.70 2.04; H(H) 2.27 -0.75 -0.22; O(Y) 1.97 -1.79 0.81; S -2.53 0.40 -1.26; S -1.14 -0.08 2.73; Ge 1.84 2.26 0.49; C 2.36 -3.15 0.91; H 1.67 -3.78 0.35; H 2.41 -3.45 1.96; H 3.36 -3.30 0.52; S 4.83 -1.51 0.93", "rates": {"25 °C": {"log10_prefactor_per_s": 12.7, "log10_rate_once_there_per_s": -36.4, "log10_rate_at_1_bar_per_s": -36.4, "its_range_over_the_methods": [-40.2, -34.9], "free_energy_of_reaction_eV": 1.64}, "400 °C": {"log10_prefactor_per_s": 11.5, "log10_rate_once_there_per_s": -10.3, "log10_rate_at_1_bar_per_s": -13.3, "its_range_over_the_methods": [-16.1, -13.0], "free_energy_of_reaction_eV": 2.3}, "900 °C": {"log10_prefactor_per_s": 11.1, "log10_rate_once_there_per_s": -1.4, "log10_rate_at_1_bar_per_s": -6.1, "its_range_over_the_methods": [-7.7, -5.9], "free_energy_of_reaction_eV": 3.12}}}, "doubts": ["Some of these results are doubtful; see the notes after them."], "notes_on_the_results": {"doubts": ["The path's stretches weren't all joined by saddles' own descents, so it may have a further hump."]}}, {"cell": 3, "atoms_M_and_X": [61, 83], "chosen_for": "a low top", "outcome": "The path has 2 saddles. The barrier counts from another minimum of the molecule's, which lies 0.67 eV under the path's start.", "over_the_free_gas_and_the_bare_film_eV": {"before the top": {"r²SCAN+rVV10": -0.23, "r²SCAN": 0.14, "rev-vdW-DF2": -0.18, "PBE0-D3(BJ)": -0.19}, "top": {"r²SCAN+rVV10": 2.11, "r²SCAN": 2.49, "rev-vdW-DF2": 2.06, "PBE0-D3(BJ)": 2.28}, "products": {"r²SCAN+rVV10": 0.69, "r²SCAN": 1.07, "rev-vdW-DF2": 0.73, "PBE0-D3(BJ)": 0.78}}, "barrier_eV": {"r²SCAN+rVV10": 2.34, "r²SCAN": 2.35, "rev-vdW-DF2": 2.24, "PBE0-D3(BJ)": 2.46}, "r²SCAN+rVV10": {"zero-point_energies_to_add_eV": {"before the top": 0.05, "top": -0.09, "products": -0.03}, "top's_imaginary_wavenumber_with_the_rest_of_the_film_held_per_cm": 821, "each_step's_start,_saddle_and_end_over_the_path's_start,_at_the_search's_settings,_eV": [[0.0, 1.65, 0.16], [0.89, 1.14, 0.23]], "bare_film": {"M's_neighbours_Å": "S 2.06, Ge 2.23", "X's_neighbours_Å": "S 2.06, Ge 2.25", "angles_at_X_from_M_degrees": [93], "distances_Å": {"M–X": 2.06}, "Bader_charges": {"M": -0.32, "X": -0.32}, "gap_at_Γ_eV": {"r²SCAN+rVV10": 1.73, "PBE0-D3(BJ)": 3.0}}, "before the top": {"distances_Å": {"M–X": 2.06, "M–Y": 2.98, "Y–H": 0.97, "X–H": 4.72}, "Bader_charges": {"M": -0.29, "X": -0.33, "Y": -1.18, "H": 0.6}, "Y's_neighbours_Å": "H 0.97, C 1.42", "gap_at_Γ_eV": {"r²SCAN+rVV10": 1.74, "PBE0-D3(BJ)": 3.01}}, "top": {"distances_Å": {"M–X": 2.92, "M–Y": 2.93, "Y–H": 1.29, "X–H": 1.6}, "Bader_charges": {"M": -0.25, "X": -0.69, "Y": -1.14, "H": 0.42}, "other_bonds_changed": {"made": {"Ge–O(Y)": 1, "S(M)–S": 1}}, "gap_at_Γ_eV": {"r²SCAN+rVV10": 1.72, "PBE0-D3(BJ)": 3.14}}, "products": {"distances_Å": {"M–X": 3.4, "M–Y": 1.66, "Y–H": 4.66, "X–H": 1.35}, "Bader_charges": {"M": 0.23, "X": -0.33, "Y": -1.08, "H": 0.02}, "Y's_neighbours_Å": "C 1.45, S 1.66", "gap_at_Γ_eV": {"r²SCAN+rVV10": 1.79, "PBE0-D3(BJ)": 3.07}}, "atoms_about_M_at_the_top_Å": "S(M) 0.00 0.00 0.00; S -0.86 0.99 1.62; Ge 0.37 1.60 -1.92; H(H) 1.63 -0.63 -1.95; H 2.84 0.61 -0.13; S(X) 0.76 -1.98 -2.01; O(Y) 2.01 0.59 -2.05; C 3.07 0.95 -1.15; H 3.22 2.03 -1.16; Ge 0.24 -1.11 -3.94; H 3.98 0.47 -1.52; S 1.79 3.32 -2.68", "rates": {"25 °C": {"log10_prefactor_per_s": 14.5, "log10_rate_once_there_per_s": -25.1, "log10_rate_at_1_bar_per_s": -30.6, "its_range_over_the_methods": [-37.0, -29.8], "free_energy_of_reaction_eV": 1.18}, "400 °C": {"log10_prefactor_per_s": 13.1, "log10_rate_once_there_per_s": -4.4, "log10_rate_at_1_bar_per_s": -11.5, "its_range_over_the_methods": [-14.3, -11.1], "free_energy_of_reaction_eV": 1.81}, "900 °C": {"log10_prefactor_per_s": 12.7, "log10_rate_once_there_per_s": 2.7, "log10_rate_at_1_bar_per_s": -4.7, "its_range_over_the_methods": [-6.3, -4.5], "free_energy_of_reaction_eV": 2.59}}}, "doubts": ["Some of these results are doubtful; see the notes after them."], "notes_on_the_results": {"doubts": ["The path's stretches weren't all joined by saddles' own descents, so it may have a further hump."]}}, {"cell": 3, "atoms_M_and_X": [74, 94], "chosen_for": "being typical", "outcome": "The path has 2 saddles.", "over_the_free_gas_and_the_bare_film_eV": {"before the top": {"r²SCAN+rVV10": -0.34, "r²SCAN": 0.03, "rev-vdW-DF2": -0.27, "PBE0-D3(BJ)": -0.3}, "top": {"r²SCAN+rVV10": 2.14, "r²SCAN": 2.52, "rev-vdW-DF2": 1.88, "PBE0-D3(BJ)": 2.47}, "products": {"r²SCAN+rVV10": 0.75, "r²SCAN": 1.11, "rev-vdW-DF2": 0.75, "PBE0-D3(BJ)": 0.83}}, "barrier_eV": {"r²SCAN+rVV10": 2.48, "r²SCAN": 2.49, "rev-vdW-DF2": 2.15, "PBE0-D3(BJ)": 2.78}, "r²SCAN+rVV10": {"zero-point_energies_to_add_eV": {"before the top": 0.06, "top": -0.05, "products": -0.03}, "top's_imaginary_wavenumber_with_the_rest_of_the_film_held_per_cm": 187, "each_step's_start,_saddle_and_end_over_the_path's_start,_at_the_search's_settings,_eV": [[0.0, 2.41, 1.95], [1.96, 2.46, 1.06]], "bare_film": {"M's_neighbours_Å": "S 2.05, Ge 2.26", "X's_neighbours_Å": "S 2.05, Ge 2.24", "angles_at_X_from_M_degrees": [93], "distances_Å": {"M–X": 2.05}, "Bader_charges": {"M": -0.31, "X": -0.32}, "gap_at_Γ_eV": {"r²SCAN+rVV10": 1.73, "PBE0-D3(BJ)": 3.0}}, "before the top": {"distances_Å": {"M–X": 2.06, "M–Y": 3.09, "Y–H": 0.97, "X–H": 2.56}, "Bader_charges": {"M": -0.31, "X": -0.35, "Y": -1.19, "H": 0.62}, "Y's_neighbours_Å": "H 0.97, C 1.43", "gap_at_Γ_eV": {"r²SCAN+rVV10": 1.69, "PBE0-D3(BJ)": 2.98}}, "top": {"distances_Å": {"M–X": 2.64, "M–Y": 1.68, "Y–H": 2.45, "X–H": 1.35}, "Bader_charges": {"M": 0.39, "X": -0.21, "Y": -1.06, "H": 0.05}, "gap_at_Γ_eV": {"r²SCAN+rVV10": 0.99, "PBE0-D3(BJ)": 2.21}}, "products": {"distances_Å": {"M–X": 4.44, "M–Y": 1.65, "Y–H": 4.21, "X–H": 1.35}, "Bader_charges": {"M": 0.28, "X": -0.31, "Y": -1.09, "H": 0.0}, "Y's_neighbours_Å": "C 1.45, S 1.65", "gap_at_Γ_eV": {"r²SCAN+rVV10": 1.84, "PBE0-D3(BJ)": 3.12}}, "atoms_about_M_at_the_top_Å": "S(M) 0.00 0.00 0.00; O(Y) 1.43 0.85 0.19; Ge -2.31 -0.49 -0.95; S(X) -0.46 2.25 -1.31; C 2.32 0.84 -0.93; H 2.48 -0.18 -1.29; H(H) 0.17 2.89 -0.30; H 1.91 1.45 -1.75; H 3.26 1.27 -0.59; Ge -2.51 2.67 -0.45; S -0.89 3.74 2.06", "rates": {"25 °C": {"log10_prefactor_per_s": 14.7, "log10_rate_once_there_per_s": -27.3, "log10_rate_at_1_bar_per_s": -31.3, "its_range_over_the_methods": [-37.7, -26.9], "free_energy_of_reaction_eV": 1.23}, "400 °C": {"log10_prefactor_per_s": 13.8, "log10_rate_once_there_per_s": -4.8, "log10_rate_at_1_bar_per_s": -11.3, "its_range_over_the_methods": [-14.1, -9.4], "free_energy_of_reaction_eV": 1.84}, "900 °C": {"log10_prefactor_per_s": 13.5, "log10_rate_once_there_per_s": 2.9, "log10_rate_at_1_bar_per_s": -4.3, "its_range_over_the_methods": [-5.9, -3.1], "free_energy_of_reaction_eV": 2.6}}}}, {"cell": 3, "atoms_M_and_X": [83, 61], "chosen_for": "low products", "outcome": "The path has 2 saddles. The barrier counts from another minimum of the molecule's, which lies 0.35 eV under the path's start. The products' lowest form is 0.23 eV under the path's own end.", "over_the_free_gas_and_the_bare_film_eV": {"before the top": {"r²SCAN+rVV10": -0.44, "r²SCAN": -0.07, "rev-vdW-DF2": -0.36, "PBE0-D3(BJ)": -0.42}, "top": {"r²SCAN+rVV10": 2.8, "r²SCAN": 3.17, "rev-vdW-DF2": 2.52, "PBE0-D3(BJ)": 3.14}, "products": {"r²SCAN+rVV10": 0.47, "r²SCAN": 0.83, "rev-vdW-DF2": 0.5, "PBE0-D3(BJ)": 0.56}}, "barrier_eV": {"r²SCAN+rVV10": 3.24, "r²SCAN": 3.24, "rev-vdW-DF2": 2.88, "PBE0-D3(BJ)": 3.56}, "r²SCAN+rVV10": {"zero-point_energies_to_add_eV": {"before the top": 0.05, "top": -0.11, "products": -0.03}, "top's_imaginary_wavenumber_with_the_rest_of_the_film_held_per_cm": 686, "each_step's_start,_saddle_and_end_over_the_path's_start,_at_the_search's_settings,_eV": [[0.0, 2.87, 1.63], [1.62, 2.74, 0.77]], "bare_film": {"M's_neighbours_Å": "S 2.06, Ge 2.25", "X's_neighbours_Å": "S 2.06, Ge 2.23", "angles_at_X_from_M_degrees": [95], "distances_Å": {"M–X": 2.06}, "Bader_charges": {"M": -0.32, "X": -0.32}, "gap_at_Γ_eV": {"r²SCAN+rVV10": 1.73, "PBE0-D3(BJ)": 3.0}}, "before the top": {"distances_Å": {"M–X": 2.06, "M–Y": 2.93, "Y–H": 0.97, "X–H": 5.01}, "Bader_charges": {"M": -0.28, "X": -0.34, "Y": -1.17, "H": 0.6}, "Y's_neighbours_Å": "H 0.97, C 1.43", "gap_at_Γ_eV": {"r²SCAN+rVV10": 1.8, "PBE0-D3(BJ)": 3.08}}, "top": {"distances_Å": {"M–X": 2.08, "M–Y": 2.34, "Y–H": 1.93, "X–H": 1.4}, "Bader_charges": {"M": -0.12, "X": -0.1, "Y": -1.06, "H": 0.23}, "gap_at_Γ_eV": {"r²SCAN+rVV10": 1.13, "PBE0-D3(BJ)": 2.51}}, "products": {"distances_Å": {"M–X": 3.47, "M–Y": 1.65, "Y–H": 5.48, "X–H": 1.35}, "Bader_charges": {"M": 0.23, "X": -0.31, "Y": -1.09, "H": 0.01}, "Y's_neighbours_Å": "C 1.45, S 1.65", "gap_at_Γ_eV": {"r²SCAN+rVV10": 1.81, "PBE0-D3(BJ)": 3.09}}, "atoms_about_M_at_the_top_Å": "S(M) 0.00 0.00 0.00; S(X) 1.59 1.13 0.73; Ge 0.67 0.47 -2.10; O(Y) 0.42 -0.70 2.20; H(H) 1.04 1.12 2.01; H 0.56 -2.50 1.16; C 1.13 -1.85 1.85; H 2.09 -1.63 1.34; Ge 0.96 3.19 -0.34; H 1.37 -2.47 2.72; S -0.09 2.08 3.95; S -0.96 -2.67 3.89", "rates": {"25 °C": {"log10_prefactor_per_s": 14.9, "log10_rate_once_there_per_s": -39.8, "log10_rate_at_1_bar_per_s": -41.6, "its_range_over_the_methods": [-47.9, -36.9], "free_energy_of_reaction_eV": 0.94}, "400 °C": {"log10_prefactor_per_s": 13.5, "log10_rate_once_there_per_s": -10.7, "log10_rate_at_1_bar_per_s": -16.0, "its_range_over_the_methods": [-18.7, -13.9], "free_energy_of_reaction_eV": 1.55}, "900 °C": {"log10_prefactor_per_s": 13.1, "log10_rate_once_there_per_s": -0.8, "log10_rate_at_1_bar_per_s": -7.0, "its_range_over_the_methods": [-8.6, -5.8], "free_energy_of_reaction_eV": 2.31}}}}, {"cell": 3, "atoms_M_and_X": [94, 74], "chosen_for": "being typical", "outcome": "The path has 2 saddles. The barrier counts from another minimum of the molecule's, which lies 0.22 eV under the path's start. That minimum was found close by in another search, which may not be among these runs.", "over_the_free_gas_and_the_bare_film_eV": {"before the top": {"r²SCAN+rVV10": -0.34, "r²SCAN": 0.03, "rev-vdW-DF2": -0.27, "PBE0-D3(BJ)": -0.3}, "top": {"r²SCAN+rVV10": 2.42, "r²SCAN": 2.8, "rev-vdW-DF2": 2.2, "PBE0-D3(BJ)": 2.73}, "products": {"r²SCAN+rVV10": 0.71, "r²SCAN": 1.07, "rev-vdW-DF2": 0.72, "PBE0-D3(BJ)": 0.76}}, "barrier_eV": {"r²SCAN+rVV10": 2.76, "r²SCAN": 2.77, "rev-vdW-DF2": 2.46, "PBE0-D3(BJ)": 3.03}, "r²SCAN+rVV10": {"zero-point_energies_to_add_eV": {"before the top": 0.06, "top": -0.09, "products": -0.03}, "top's_imaginary_wavenumber_with_the_rest_of_the_film_held_per_cm": 440, "each_step's_start,_saddle_and_end_over_the_path's_start,_at_the_search's_settings,_eV": [[0.0, 2.51, 2.3], [2.3, 2.5, 0.83]], "bare_film": {"M's_neighbours_Å": "S 2.05, Ge 2.24", "X's_neighbours_Å": "S 2.05, Ge 2.26", "angles_at_X_from_M_degrees": [101], "distances_Å": {"M–X": 2.05}, "Bader_charges": {"M": -0.32, "X": -0.31}, "gap_at_Γ_eV": {"r²SCAN+rVV10": 1.73, "PBE0-D3(BJ)": 3.0}}, "before the top": {"distances_Å": {"M–X": 2.06, "M–Y": 3.12, "Y–H": 0.97, "X–H": 2.86}, "Bader_charges": {"M": -0.35, "X": -0.31, "Y": -1.19, "H": 0.62}, "Y's_neighbours_Å": "H 0.97, C 1.43", "gap_at_Γ_eV": {"r²SCAN+rVV10": 1.69, "PBE0-D3(BJ)": 2.98}}, "top": {"distances_Å": {"M–X": 2.07, "M–Y": 2.12, "Y–H": 1.94, "X–H": 1.4}, "Bader_charges": {"M": 0.02, "X": -0.13, "Y": -1.06, "H": 0.21}, "gap_at_Γ_eV": {"r²SCAN+rVV10": 1.34, "PBE0-D3(BJ)": 2.71}}, "products": {"distances_Å": {"M–X": 3.61, "M–Y": 1.65, "Y–H": 2.54, "X–H": 1.35}, "Bader_charges": {"M": 0.27, "X": -0.32, "Y": -1.1, "H": 0.03}, "Y's_neighbours_Å": "C 1.44, S 1.65", "gap_at_Γ_eV": {"r²SCAN+rVV10": 1.7, "PBE0-D3(BJ)": 2.98}}, "atoms_about_M_at_the_top_Å": "S(M) 0.00 0.00 0.00; S(X) -0.43 -1.79 0.94; O(Y) 1.62 -1.15 -0.75; Ge -2.02 0.75 0.87; H(H) 0.37 -2.43 -0.01; H 2.70 -0.34 0.85; C 2.57 -1.28 0.27; H 2.32 -2.08 0.99; Ge -2.53 -2.36 0.00; S 1.25 -0.03 -3.35; H 3.55 -1.53 -0.16; S 1.32 -4.11 -1.27", "rates": {"25 °C": {"log10_prefactor_per_s": 15.1, "log10_rate_once_there_per_s": -31.5, "log10_rate_at_1_bar_per_s": -35.6, "its_range_over_the_methods": [-42.0, -31.8], "free_energy_of_reaction_eV": 1.19}, "400 °C": {"log10_prefactor_per_s": 13.8, "log10_rate_once_there_per_s": -6.9, "log10_rate_at_1_bar_per_s": -13.4, "its_range_over_the_methods": [-16.3, -11.8], "free_energy_of_reaction_eV": 1.81}, "900 °C": {"log10_prefactor_per_s": 13.4, "log10_rate_once_there_per_s": 1.5, "log10_rate_at_1_bar_per_s": -5.6, "its_range_over_the_methods": [-7.3, -4.7], "free_energy_of_reaction_eV": 2.58}}}}, {"cell": 4, "atoms_M_and_X": [91, 72], "chosen_for": "being typical", "no_result": "r²SCAN+rVV10 gave no result here. The search hadn't ended after 100 DFT calculations."}, {"cell": 5, "atoms_M_and_X": [71, 100], "chosen_for": "a low top", "no_result": "r²SCAN+rVV10 gave no result here. The search hadn't ended after 110 DFT calculations."}, {"cell": 5, "atoms_M_and_X": [100, 71], "chosen_for": "low products", "outcome": "r²SCAN+rVV10's search for the path failed here. The search hadn't ended after 104 DFT calculations. A separate relaxation, from the potential's products, did converge, and only those products are given.", "over_the_free_gas_and_the_bare_film_eV": {"products": {"r²SCAN+rVV10": -0.1, "r²SCAN": 0.21, "rev-vdW-DF2": -0.03, "PBE0-D3(BJ)": -0.08}}, "r²SCAN+rVV10": {"zero-point_energies_to_add_eV": {"products": -0.03}, "bare_film": {"M's_neighbours_Å": "S 2.06, Ge 2.31", "X's_neighbours_Å": "S 2.06, Ge 2.28", "angles_at_X_from_M_degrees": [101], "distances_Å": {"M–X": 2.06}, "Bader_charges": {"M": -0.3, "X": -0.3}, "gap_at_Γ_eV": {"r²SCAN+rVV10": 1.48, "PBE0-D3(BJ)": 2.72}}, "products": {"distances_Å": {"M–X": 3.49, "M–Y": 1.65, "Y–H": 4.09, "X–H": 1.35}, "Bader_charges": {"M": 0.23, "X": -0.29, "Y": -1.07, "H": 0.0}, "Y's_neighbours_Å": "C 1.45, S 1.65", "gap_at_Γ_eV": {"r²SCAN+rVV10": 1.48, "PBE0-D3(BJ)": 2.72}}, "atoms_about_M_in_the_products_Å": "S(M) 0.00 0.00 0.00; O(Y) -1.26 1.07 -0.06; Ge -0.98 -1.98 -0.38; C -1.46 1.73 -1.34; H -0.56 2.27 -1.63; H -1.75 1.00 -2.11; H(H) 1.79 0.43 2.59; S(X) 1.00 1.44 3.02; H -2.28 2.43 -1.17; Ge 2.06 2.92 1.77", "rates": {"25 °C": {"free_energy_of_reaction_eV": 0.37}, "400 °C": {"free_energy_of_reaction_eV": 0.98}, "900 °C": {"free_energy_of_reaction_eV": 1.73}}}}], "run_times": ["r²SCAN+rVV10 relaxation of the film alone, in VASP, 5 runs (102 atoms): 590 to 1,249 s each on 16 vCPUs (AMD EPYC, Intel Xeon).", "a search for the reaction's paths with the learned potential PET-MAD and D3(BJ), 5 runs (108 atoms): 1,613 to 3,098 s each on 8 vCPUs (AMD EPYC, Intel Xeon).", "r²SCAN+rVV10 search for the saddle and its two sides, in VASP, with the learned potential PET-MAD choosing the steps, 10 runs (108 atoms): 15,502 to 29,050 s each on 16 vCPUs (AMD EPYC, Intel Xeon).", "r²SCAN+rVV10 relaxation of the products, in VASP, with the learned potential PET-MAD choosing the steps, 10 runs (108 atoms): 756 to 2,418 s each on 16 vCPUs (AMD EPYC, Intel Xeon).", "single points in r²SCAN+rVV10, then rev-vdW-DF2, then r²SCAN, then PBE0-D3(BJ), in VASP, 23 runs (6 to 108 atoms): 226 to 8,781 s each on 16 vCPUs (AMD EPYC, Intel Xeon).", "r²SCAN+rVV10 vibrations of the reacting atoms, by finite differences, in VASP, 26 runs (102 to 108 atoms): 1,458 to 16,759 s each on 16 vCPUs (AMD EPYC, Intel Xeon).", "r²SCAN+rVV10 single points with no spin, opposed spins and as a triplet, in VASP, 13 runs (108 atoms): 1,770 to 4,341 s each on 16 vCPUs (AMD EPYC, Intel Xeon).", "r²SCAN+rVV10 relaxation of the film once the gas is taken out, in VASP, with the learned potential PET-MAD choosing the steps, 7 runs (102 atoms): 636 to 11,004 s each on 16 vCPUs (AMD EPYC, Intel Xeon).", "r²SCAN+rVV10 relaxation and vibrations of the free gas, in VASP (6 atoms): 964 s on 16 vCPUs (AMD EPYC)."]}